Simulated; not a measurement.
{"formula": "Co2SbAs", "space_group": "Pmmn", "property": "altermagnetism and spin splitting", "method": {"name": "r²SCAN", "program": "dft", "known_error": "Its classing of a given order agreed with a second analysis for all 137 antiferromagnets in our tests, so it is as sure as the calculated order and structure."}, "notes": ["The values leave out spin–orbit coupling.", "The remaining notes are on the crystal's structure and ground state.", "r²SCAN puts the magnetic metals Cr, Fe and Co too low in energy beside many of their compounds, so one that has been made can seem unstable, most of all where that element is among its competing phases."], "caution": "The crystal's structure or ground state is in some doubt; see the notes after the results.", "structure": {"origin_choice": 2, "cell": {"a": 3.708, "b": 5.106, "c": 6.367}, "sites": [["Co", "4e", 0.25, 0.0055, 0.2238], ["Sb", "2a", 0.25, 0.25, 0.5844], ["As", "2b", 0.25, 0.75, 0.9148]], "relaxed_in": "r²SCAN", "starting_structure": "a calculated one from the Open Quantum Materials Database"}, "values": {"is_altermagnet": false, "largest_spin_moment_within_a_sphere_μB": 0.61}, "ground_state": {"method": "r²SCAN", "program": "dft", "energy_above_hull_meV_per_atom": 64, "magnetic_order": "antiferromagnetic"}, "notes_on_the_results": {"notes": ["In the calculated order, spins are opposed in all of the Co–Co pairs at 2.50 Å and in all at 2.61 Å. The real crystal's pattern can be another.", "It isn't an altermagnet, since a translation takes one spin's atoms to the other's, which makes the two spins' bands the same at every k-point. None of the orders that were searched is one.", "The remaining notes are on the crystal's structure and ground state.", "Learned potentials relaxed some other structures of this formula and put them higher, and DFT didn't calculate them, so one may still be lower.", "DFT often gives a metal weak moments that the real one lacks, so this one's may not be real.", "In its magnetic order, a distortion strains the crystal by up to 0.2%, which is averaged out in the structure that is given."]}}